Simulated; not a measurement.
{"formula": "VP5O15", "space_group": "P2_1/m", "property": "magnetic ground state among collinear orders", "method": {"name": "r²SCAN+rVV10", "program": "dft", "known_error": "On oxides and halides that come out as metals without a U in our tests, it told rightly whether a magnet has a net moment or is an antiferromagnet in 25 of 44, and gave moments to 32 of 38 that have no magnetic order. Its competing phases and elements may have used any of our builds. Put on one zero, their energies agreed within 0.13 meV per atom in nine of ten, but about one magnetic run in fifty ended in another state."}, "notes": ["The moments are spins alone, and a site's is that within a sphere whose radius is about 0.4 of its atom's shortest bond.", "A label such as O1 counts that element's sites, in the structure's order.", "Plain r²SCAN's moments in the antiferromagnetic metals that we tested were about right where the measured ones are large, but 1 to 2 μB too high where those are about 2 μB or less. Plain r²SCAN also gives moments, small or large, to many metals that have no magnetic order.", "Without a U, r²SCAN+rVV10 can turn an insulating oxide or halide with moments into a metal."], "caution": "Some of these results are doubtful; see the notes after them.", "values": {"magnetic_order": "antiferromagnetic", "kind_of_order_is_decided_in_this_method": false, "net_moment_μB_per_formula_unit": 0.0, "site_moments_μB": {"V": [0.72, -0.72], "O1": [0.32, -0.32], "O3": [0.3, -0.3], "O4": [0.03, -0.03]}, "list_of_orders": [{"order": "the ground state's order (spins opposed in none of the V–V pairs at 5.06 Å, none at 6.73 Å and all at 8.60 Å)", "energy_meV_per_magnetic_atom": -2.3}, {"order": "parallel spins", "energy_meV_per_magnetic_atom": 0}, {"order": "spins opposed in none of the V–V pairs at 5.06 Å, all at 6.73 Å and none at 8.60 Å", "energy_meV_per_magnetic_atom": 0.4}, {"order": "spins opposed in all of the V–V pairs at 5.06 Å, none at 6.73 Å and none at 8.60 Å", "energy_meV_per_magnetic_atom": 11.2}]}, "structure": {"cell": {"a": 5.06, "b": 13.468, "c": 8.598, "beta": 102.86}, "sites": [["V", "2a", 0, 0, 0], ["P", "2e", -0.035, 0.25, 0.5163], ["P", "4f", 0.1606, 0.5739, 0.679], ["P", "4f", 0.5017, 0.6408, 0.9843], ["O", "2e", 0.1566, 0.25, 0.676], ["O", "2e", 0.5566, 0.25, 0.9654], ["O", "2e", 0.678, 0.25, 0.535], ["O", "4f", -0.0088, 0.5315, 0.7928], ["O", "4f", 0.027, 0.1607, 0.4082], ["O", "4f", 0.1986, 0.1229, 0.9783], ["O", "4f", 0.2815, 0.5064, 0.5841], ["O", "4f", 0.3379, 0.5722, 0.0638], ["O", "4f", 0.3912, 0.6399, 0.7987]], "relaxed_in": "r²SCAN+rVV10", "starting_structure": "a calculated one from the Materials Project"}, "ground_state": {"method": "r²SCAN+rVV10", "program": "dft", "energy_above_hull_meV_per_atom": 106}, "notes_on_the_results": {"notes": ["By their coarse meshes of k-points, the list's energies can be several meV off.", "The crystal's relaxation moved far from the starting structure.", "The magnetic order is undecided, since the lowest states are too close to rank with confidence. One of them has a net moment of 1.7 μB per formula unit, and the values are for another. Spins are parallel out to 8.42 Å, and opposed in all of the V–V pairs at 8.60 Å and in all at 8.95 Å. The spins form alternating (001) layers, 8.4 Å apart.", "This is the lowest state found from 13 collinear starts. The list's distances and energies, per V, are from rougher runs with fewer k-points, on the structure relaxed from parallel spins. With the two compared states relaxed and with the full k-points, this state lies 2.3 meV per V below parallel spins. The list leaves out further states, from +11.3 up.", "The ground state's Fermi level lies about 0.3 eV above a gap of about 0.4 eV, with 4 electrons between them for every 84 atoms, and less than 0.1 eV below a gap of about 0.8 eV, with 4 holes between them for every 84 atoms."]}}